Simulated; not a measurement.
{"formula": "C11H13N5", "space_group": "C2/c", "property": "effective masses", "method": {"name": "r²SCAN+rVV10 without spin–orbit coupling or phonons, as the bare bands' conductivity masses, averaged over each edge's carriers at 300 K", "program": "The DFT code and BoltzTraP2 26.3.1"}, "notes": ["A carrier's mass is the harmonic mean over directions.", "The distance to the next band is the least at one k-point, among the states within 0.1 eV of the edge.", "Coordinates of k are in the reciprocal axes of the conventional cell.", "The remaining notes are on the crystal's structure and ground state.", "In a crystal of molecules, the gap in r²SCAN+rVV10 was typically 35 to 45% narrower than by G₀W₀ in our tests."], "caution": "Some of these results are doubtful; see the notes after them.", "values": {"electron_mass_mₑ": 1.8, "electron_masses_by_direction_mₑ": {"at 28° from [10−1]": 1.4, "along b": 1.9, "at 19° from [101]": 2.9}, "electron_density_of_states_mass_mₑ": 2.7, "effective_density_of_conduction_states_at_300_K_per_cm3": 1.1e+20, "conduction_bottom_at": "zone-boundary point k = (1, 0, 0)", "distance_to_the_next_conduction_band_eV": 0.0, "hole_mass_mₑ": 3.7, "hole_masses_by_direction_mₑ": {"at 3° from [10−1]": 2.3, "at 23° from the normal to the bc plane": 4.7, "along b": 5.8}, "hole_density_of_states_mass_mₑ": 3.7, "effective_density_of_valence_states_at_300_K_per_cm3": 1.8e+20, "valence_top_at": "zone-boundary point k = (1, 0, 0)", "distance_to_the_next_valence_band_eV": 0.0}, "structure": {"cell": {"a": 7.434, "b": 6.608, "c": 19.002, "beta": 98.48}, "sites": [["C", "4e", 0, 0.0375, 0.25], ["C", "8f", 0.0728, 0.2807, 0.7011], ["C", "8f", 0.0826, 0.07, 0.701], ["C", "8f", 0.1424, 0.3952, 0.6442], ["C", "8f", 0.1632, 0.3468, 0.0664], ["C", "8f", 0.2096, 0.0249, 0.4451], ["H", "4e", 0, 0.2016, 0.25], ["H", "8f", 0.0275, 0.354, 0.3601], ["H", "8f", 0.0494, 0.331, 0.0229], ["H", "8f", 0.0666, 0.02, 0.9317], ["H", "8f", 0.1514, -0.0058, 0.6622], ["H", "8f", 0.2348, 0.2019, 0.0726], ["H", "8f", 0.2278, 0.0803, 0.4999], ["N", "4e", 0, 0.6136, 0.25], ["N", "8f", 0.098, 0.4061, 0.1324], ["N", "8f", 0.2492, 0.3149, 0.6038]], "relaxed_in": "r²SCAN+rVV10", "starting_structure": "a measured one from the Crystallography Open Database"}, "ground_state": {"method": "r²SCAN+rVV10", "program": "dft", "energy_above_hull_meV_per_atom": 185, "magnetic_order": "none"}, "notes_on_the_results": {"notes": ["The remaining notes are on the crystal's structure and ground state.", "Its volume ends 5% smaller than in the measured structure from which it began. The calculation leaves out thermal and zero-point expansion."], "on_the_method": {"known_error": "We have no test on crystals of molecules or on bands as narrow as its holes', whose masses depend strongly on the functional, and whose real carriers often hop as small polarons."}}, "run_times": {"this_property": ["r²SCAN+rVV10 single point with band energies, 6 runs (58 atoms, 24 k-points): from 8 s (bands at 59 k-points) to 1.8 min (bands at 320 k-points) on 16 vCPUs, summing to 6.0 min.", "BoltzTraP2, band interpolation and Boltzmann transport (58 atoms, 8 bands, 560 irreducible k-points): 24 s on 4 vCPUs (AMD EPYC).", "Together these used 98 vCPU-minutes."]}}